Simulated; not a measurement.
{"formula": "CoRhAl2", "space_group": "P4/mmm", "property": "magnetic moments under pressure", "method": {"name": "r²SCAN, from cells of slightly less and more volume with the shape and atoms relaxed, at 0 K", "program": "dft", "known_error": "In our tests of r²SCAN on three strongly magnetic metals, the net moment's fall with pressure was within 12% of the measured one in two of them, but three times too small in YFe₂, and in 29 crystals whose d ln m/d ln V was 1 or more, another meta-GGA found no magnetic order in half, and typically differed by a factor of two in the rest."}, "notes": ["The remaining notes are on the crystal's structure and ground state.", "r²SCAN puts the magnetic metals Cr, Fe and Co too low in energy beside many of their compounds, so one that has been made can seem unstable, most of all where that element is among its competing phases.", "r²SCAN can give a metal moments that are too large, or that the real one lacks, and can choose the wrong order."], "caution": "The crystal's structure or ground state is in some doubt; see the notes after the results.", "structure": {"cell": {"a": 2.922, "c": 5.771}, "sites": [["Co", "1a", 0, 0, 0], ["Rh", "1b", 0, 0, 0.5], ["Al", "2h", 0.5, 0.5, 0.2359]], "relaxed_in": "r²SCAN", "starting_structure": "a calculated one from the Alexandria database"}, "values": {"log_moment_slope_with_log_volume": 3.0, "hydrostatic_bulk_modulus_GPa": 198}, "ground_state": {"method": "r²SCAN", "program": "dft", "energy_above_hull_meV_per_atom": 8, "magnetic_order": "antiferromagnetic", "kind_of_order_is_decided_in_this_method": false}, "notes_on_the_results": {"notes": ["With 2% less and more volume (steps of 0.02 in ln V), and the shape and atoms relaxed, in the same magnetic order, the pressure changes by +4.14 and −3.77 GPa, which is a bulk modulus of 198 GPa. Each 1% of volume changes a by 0.35% and c by 0.31%.", "The integral of the spin density's size, which is 0.20 μB per atom, changes by −5.60% when squeezed and by +6.39% when stretched, so d ln m/d ln V is 3.00.", "The remaining notes are on the crystal's structure and ground state.", "Learned potentials relaxed some other structures of this formula and put them higher, and DFT didn't calculate them, so one may still be lower.", "The magnetic order is undecided, since the lowest states are too close to rank with confidence."]}, "run_times": {"this_property": ["r²SCAN relaxation in a fixed cell, 5 runs (8 atoms, 864 k-points, spin-polarised): from 8 s (2 steps) to 18 s (3 steps) on 16 vCPUs, summing to 61 s."]}}